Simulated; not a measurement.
{"formula": "Nb3Ir", "space_group": "Pm-3n", "property": "relaxed structure and ground state", "method": {"name": "SCAN", "program": "VASP 6.6.1", "in_general": "The crystal is relaxed with density functional theory in VASP, a plane-wave PAW code, using SCAN, a meta-GGA functional, with spin. DFT starts from a learned potential's guess (PET-MAD or PET-OMat) where that lies near the starting structure, and from the starting structure too where the guess goes far. A few collinear magnetic orders are tried wherever a moment survives, and the relaxation keeps the starting symmetry unless such an order lowers it. All this is at 0 K, for perfectly ordered crystals, without zero-point energy, spin–orbit coupling, a Hubbard U or long-range dispersion forces. VASP gives the energies, forces and stresses, and our own optimiser moves the atoms and the cell, with the stress corrected for the finite cutoff."}, "values": {"volume_Å3_per_atom": 16.88, "density_g_per_cm3": 11.58, "formation_energy_eV_per_atom": -0.564, "band_gap_eV": 0.0, "magnetic_order": "none"}, "structure": {"cell": {"a": 5.131}, "sites": [["Nb", "6c", 0.25, 0, 0.5], ["Ir", "2a", 0, 0, 0]], "relaxed_in": "SCAN", "starting_structure": "a measured one from the Crystallography Open Database", "before_relaxation": {"space_group": "Pm-3n", "cell": {"a": 5.131}, "sites": [["Nb", "6c", 0.25, 0, 0.5], ["Ir", "2a", 0, 0, 0]]}}, "measured": ["Measured at an unlisted temperature: a = 5.131 Å (Geller et al., Journal of the American Chemical Society 77, 1502, 1955; COD 4124664). The relaxed volume is the same."], "notes_on_the_results": {"notes": ["Relaxed Nb₃Ir: space group Pm-3n, 8 atoms in the primitive cell, 16.88 Å³ per atom, 11.58 g/cm³", "Neighbours: Nb has 10 Nb (2 at 2.57 and 8 at 3.14 Å) and 4 Ir at 2.87 Å. Ir has 12 Nb at 2.87 Å [icosahedron].", "Formation energy: −0.564 eV per atom, from bcc Nb (space group Im-3m) and fcc Ir (space group Fm-3m).", "Magnetism: no moments. No lower state came from starting with parallel spins.", "Band gap (SCAN): none, so it is a metal. The density of states at the Fermi level, averaged over about 0.1 eV, is 0.53 per eV per atom."]}, "run_times": {"this_calculation": ["VASP, SCAN single point, 4 runs (8 atoms): from 1.7 min (256 k-points, light settings) to 16 min (256 k-points, spin-polarised, light settings) on 4 vCPUs (AMD EPYC), summing to 27 min.", "The learned potential PET-OMat, finite-difference Hessian to precondition DFT's relaxation (8 atoms): 7 s on 4 vCPUs (Intel Xeon).", "VASP, SCAN relaxation (8 atoms, 128 k-points, 3 steps): 4.7 min on 4 vCPUs (AMD EPYC).", "VASP, SCAN single point with band energies (8 atoms, 500 k-points, bands at 44 k-points): 5.8 min on 4 vCPUs (AMD EPYC).", "Together these used 2.5 vCPU-hours."]}}